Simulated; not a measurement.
{"material": "amorphous Zr₄₀Cu₃₅Al₁₅Ni₁₀", "nominal_atomic_percent": {"Al": 15, "Cu": 35, "Ni": 10, "Zr": 40}, "how_its_cells_were_made": "The learned potential PET-MAD-S 1.6 cooled 6 melts of about 100 atoms (starting temperature 2000 to 2300 K) at 22 to 26 K/ps, with its pressure corrected to DFT's, to 45% of their starting temperature, and then to 300 K in a few ps. VASP, in r²SCAN at one k-point, without spin, then relaxed each glass's atoms and volume at 0 K. So fast a quench leaves more disorder than a real glass has, and the composition may really crystallise or unmix.", "cell": "Number 1 of 6. One cell's values scatter about the glass's.", "atoms_in_the_cell": {"Al": 15, "Cu": 35, "Ni": 10, "Zr": 40}, "structure": {"method": "A learned potential's quench, relaxed in r²SCAN by VASP.", "cubic_cell_side_angstrom": 11.855, "positions_angstrom": {"Al": [[4.32, 5.84, 0.37], [4.47, 8.45, 6.78], [7.12, 11.29, 4.33], [1.43, 10.37, 6.2], [5.39, 7.74, 1.68], [8.38, 3.37, 5.69], [7.85, 9.19, 0.84], [0.15, 11.27, 0.84], [1.44, 9.08, 11.65], [11.68, 7.19, 11.82], [9.04, 4.47, 3.47], [7.33, 1.68, 0.26], [8.17, 5.8, 9.95], [9.55, 0.68, 9.87], [5.21, 5.92, 6.16]], "Cu": [[8.58, 11.0, 6.75], [3.48, 4.41, 5.28], [8.12, 10.48, 9.14], [5.15, 1.02, 4.08], [1.34, 4.89, 3.73], [0.79, 10.88, 10.15], [7.85, 8.22, 10.34], [1.78, 1.39, 1.37], [3.59, 5.16, 2.82], [3.05, 2.08, 11.11], [0.21, 8.57, 9.54], [7.45, 6.38, 7.44], [0.34, 0.86, 6.02], [8.98, 1.77, 7.51], [9.34, 7.03, 0.16], [4.46, 2.35, 9.25], [6.86, 6.51, 0.16], [8.67, 3.1, 9.85], [3.56, 0.17, 2.5], [5.76, 3.4, 4.94], [1.83, 2.75, 6.25], [2.05, 10.07, 2.03], [1.04, 5.23, 6.18], [7.8, 11.33, 11.39], [10.5, 6.81, 9.66], [0.49, 5.35, 8.48], [3.67, 4.34, 10.53], [2.78, 6.87, 7.63], [8.74, 9.65, 3.43], [7.02, 1.31, 5.99], [1.5, 3.56, 9.88], [6.4, 9.45, 2.94], [6.14, 11.75, 1.72], [4.45, 9.9, 1.48], [5.31, 0.77, 11.21]], "Ni": [[7.33, 5.51, 5.04], [6.59, 8.62, 8.21], [3.78, 8.28, 11.45], [2.76, 0.4, 5.11], [0.12, 7.08, 4.24], [5.1, 7.42, 4.11], [3.58, 10.9, 6.94], [9.66, 1.81, 0.16], [1.3, 9.16, 4.16], [4.38, 11.7, 9.15]], "Zr": [[2.1, 6.51, 10.33], [6.48, 3.87, 7.75], [8.58, 4.25, 0.79], [2.62, 7.04, 4.92], [9.31, 11.67, 1.87], [6.15, 3.96, 10.86], [3.96, 10.04, 4.31], [9.83, 6.45, 5.4], [2.71, 2.54, 3.64], [7.1, 8.31, 5.46], [11.06, 11.09, 7.97], [9.67, 0.7, 4.9], [11.05, 2.51, 2.16], [11.42, 2.57, 8.21], [1.9, 4.08, 0.84], [4.42, 1.62, 6.62], [9.73, 4.77, 7.81], [8.37, 7.15, 2.73], [3.19, 4.32, 7.92], [11.2, 5.63, 2.21], [6.8, 1.06, 9.02], [4.78, 2.53, 1.37], [10.61, 9.51, 5.19], [0.32, 7.79, 7.09], [6.17, 5.09, 2.78], [7.52, 2.13, 3.14], [0.21, 1.5, 10.95], [0.7, 11.79, 3.57], [9.23, 8.39, 7.88], [11.2, 8.9, 2.21], [2.06, 0.81, 8.31], [5.66, 9.81, 10.62], [10.17, 9.79, 10.97], [11.25, 3.44, 5.09], [11.01, 4.43, 10.88], [2.33, 7.39, 1.91], [5.22, 6.72, 9.3], [5.99, 10.78, 7.11], [2.86, 9.43, 9.0], [3.02, 11.37, 11.65]]}}, "density": {"method": "The volume that VASP's r²SCAN gave after the learned potential's quench.", "known_error": "Against 31 measured amorphous metals it was 3% high on average, and its root-mean-square error in a change was 9%.", "g_per_cm3": 6.84}, "resistivity": {"method": "Calculated by the Kubo–Greenwood formula, in r²SCAN without spin, by our plane-wave PAW DFT code, at 500 eV on a shifted 3×3×3 mesh. The formula's delta function is broadened to a half-width of 0.1 eV at 1/e of its height. The conductivity is averaged over the axes. The structure is VASP's relaxed one, with no thermal motion, so the temperature enters only by the Fermi function. Spin–orbit coupling, localisation beyond the cell, and a real sample's impurities, voids and surfaces are left out.", "known_error": "It narrowly missed our bar on 93 measured amorphous metals with under 40% of Mn, Fe and Co. It was about 10% low on average, and the root-mean-square error of the logarithm was 26% (32% among films), against 53% for one constant. By a split made afterwards, the 71 that are based on transition metals give 21% against 28%, with 83% of clearly different pairs in the right order, where our bar is 85%. All ten that measure over 300 µΩ cm came out at 0.4 to 0.7 of that. Only one of the 93 held nitrogen, and none was a boride or phosphide of an early transition metal.", "cautions": ["Some of these results are doubtful; see the notes after them."], "at_300_k_microohm_cm": 180.0, "at_other_broadenings_microohm_cm": {"0.05 eV": 193.0, "0.2 eV": 183.0, "0.4 eV": 179.0}, "notes_on_the_results": {"cautions": ["In this cell, the program found no broadening at which the conductivity is level at 300 K.", "Among the checked alloys that were calculated at 100 to 200 µΩ cm, one constant did as well as this method (22%), so a small difference from another such alloy may not be real."]}}, "density_of_states": {"method": "Our sums over the same levels, in r²SCAN without spin, by our plane-wave PAW DFT code, each broadened by exp(−x²/s²) with s = 0.15 eV, and counting both spins.", "known_error": "It wasn't checked against measurements. A measured Sommerfeld coefficient is larger than the bare one, by the electrons' coupling to vibrations and spins.", "at_the_fermi_level_per_ev_and_atom": 0.69}, "run_times": ["r²SCAN ground state and Kubo–Greenwood sums in our DFT code (100 atoms): 284 s on 16 vCPUs (AMD EPYC)."]}